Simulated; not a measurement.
{"material": "amorphous SiO₂/largely crystalline HfO₂ with an oxide layer of 75% Tm and 25% C", "family": "dipole layers between amorphous silica and largely crystalline hafnia", "design": {"dopant": "Tm", "codopant": "C", "share": 25}, "added_cations_1e14_per_cm2": {"C": 1.81, "Tm": 5.44}, "method": "Learned potentials made this structure. NEP89 quenched the two films, and PET-MAD relaxed them, and then, with every mass set to 25 u, melted the middle of the stack at 5000 K, held it at 3200 K for 4.5 ps, cooled it to 1400 K in 9 ps and then to 100 K, and relaxed it. r²SCAN in our DFT code at 500 eV (PAW, Γ point, dipole correction) then relaxed it for up to 12 steps, towards 0.12 eV/Å. Atoms tagged 0 stayed where the potentials put them, and those tagged 2 moved as one body. The undoped stacks' and crystalline oxides' values were calculated beforehand in our DFT code, with the same PAW files. A threshold shift is the vacuum step of a blank, which is the same stack with a layer of HfO₂, less this stack's. The learned potential is poor for open 4f shells, so it melted Lu in place of Tm, and only the DFT relaxation tells the two apart. There Tm is trivalent, with its 4f electrons held in the core, so their levels are left out of the gap. In trials with C alone, no chain of bonds joined the silica to the hafnia in 12 of 16 cells. The shift of such a cell is that of two separate faces with the oxide between them, and not of a bonded gate stack. About half of the carbon was free CO₂.", "check_against_measurements": "This method missed its check: for six elements, differences between mean shifts were 0.32 V off, where 0.25 was allowed and predicting no change gives 0.44. That supports a large change's direction, and not its size. The other quantities are unchecked. No measured shift was compared for C. No measured shift was compared for Tm.", "limits": "There is no silicon channel, gate metal or fixed charge, and the layer was put at the interface by hand. The potentials have no explicit long-range electrostatics. PET-MAD's energies favour large dipoles more than r²SCAN's do, so it probably exaggerates differences between layers. The slab's free faces can set its gap. The melt's height is fixed by an assumed volume for each oxide, which the added thickness mostly repeats.", "note": "This is one small glass. Its step scatters from glass to glass by 0.6 to 1.2 V, depending on the layer, so only the mean of many is a prediction. A state's shares are as our DFT code divides it among the atoms, and another division would give other shares.", "caution": "Some of these results are doubtful; see the notes after them.", "zero_of_the_shifts": "The blank only adds HfO₂ to HfO₂, which should shift nothing, yet its vacuum step lies 0.26 ± 0.05 V from that of the stack with no layer, for an unknown cause. So the zero of these shifts is unsure by about that much, and those from the blank were mostly more negative than the measured ones.", "threshold_shift_of_all_cells_V": {"mean": -0.318, "standard_error": 0.092, "cells": 124, "mean_from_the_stack_with_no_layer": -0.047}, "r2SCAN": {"vacuum_step_hafnia_less_silica_eV": -1.691, "slab_gap_eV": 4.046, "highest_filled_state_shares": {"Si": 0.03, "O": 0.96, "Hf": 0.0, "Tm": 0.01, "C": 0.0}, "lowest_empty_state_shares": {"Si": 0.0, "O": 0.4, "Hf": 0.59, "Tm": 0.0, "C": 0.0}, "threshold_shift_V": 0.183, "largest_force_left_eV_per_angstrom": 0.082, "dopants": {"C": {"effective_coordination_number": 2.94, "oxygen_bond_angstrom": 1.282, "share_of_its_oxygens_on_Si": 0.0, "share_of_its_oxygens_on_Hf": 0.5}, "Tm": {"effective_coordination_number": 4.55, "oxygen_bond_angstrom": 2.149, "share_of_its_oxygens_on_Si": 0.44, "share_of_its_oxygens_on_Hf": 0.44}}, "Si_O_Si_bridges": 43, "oxygens_on_one_Si": 10, "O_O_bonds": 0}, "structure_from_the_learned_potentials": {"cell_angstrom": [10.5, 10.5, 30.0], "elements": "Si O O O O O O Si O Si O O Si O Si Si O O O O O O O Si O Si Si Si O Si O O Si O Si O O O Si Si O O O O O O Si Si O O O O O O Si Si O O O O O Si Si O O O O Si O Si O Si O Hf Hf O Hf Hf Hf O O Hf Hf O O Hf Hf O Hf O O O O O O O Hf O Hf Hf O O O Hf O O O O O O Hf O O Hf O O O Hf O O O Hf O O O Hf O Hf O O O O O O O Hf Hf O Hf Hf O O O O O O Tm O Tm O O C O O O Tm O O O C Tm O Tm Tm O", "tags": "000101010101000101100110101010011100000101101001111000110010110010111110122221212221221211212122211112212211221111111222222112211121212112212111111111111111111111111", "positions_angstrom": [[4.192, 7.309, 6.53], [10.113, 2.678, 7.206], [5.676, 0.878, 5.408], [4.692, 4.646, 12.278], [7.445, 2.252, 6.914], [4.57, 7.206, 12.576], [2.158, 2.069, 6.685], [5.324, 8.559, 12.12], [2.629, 6.923, 6.303], [1.721, 2.184, 12.917], [1.363, 6.406, 8.631], [2.524, 5.401, 10.854], [7.486, 5.762, 8.865], [6.693, 7.176, 8.752], [5.198, 10.013, 6.227], [8.544, 0.216, 10.112], [8.448, 8.192, 6.664], [7.603, 5.054, 10.273], [9.006, 6.931, 12.478], [10.499, 6.681, 6.263], [5.989, 3.708, 5.541], [3.036, 1.957, 13.881], [0.699, 7.27, 10.999], [3.377, 1.341, 7.481], [0.216, 8.864, 13.001], [1.363, 6.176, 7.003], [10.205, 10.339, 12.596], [5.959, 2.256, 6.291], [6.559, 1.656, 13.498], [1.162, 3.162, 7.367], [6.44, 9.789, 7.249], [8.297, 7.665, 14.911], [1.14, 5.925, 10.182], [9.914, 10.48, 10.968], [8.837, 1.728, 7.511], [5.156, 6.067, 6.171], [8.263, 9.516, 9.067], [6.666, 4.734, 7.911], [5.213, 7.354, 9.368], [0.681, 4.947, 14.343], [4.788, 8.552, 5.624], [3.972, 3.34, 10.11], [4.859, 5.885, 9.933], [4.737, 2.256, 7.391], [7.404, 0.592, 11.181], [1.644, 3.34, 8.922], [6.424, 5.077, 6.317], [7.839, 1.319, 12.644], [8.753, 2.571, 12.254], [4.622, 9.839, 12.741], [9.707, 4.88, 14.937], [8.926, 6.031, 8.181], [8.643, 1.626, 9.119], [3.774, 10.405, 6.897], [5.096, 5.858, 13.317], [7.727, 7.261, 13.426], [4.245, 7.67, 8.128], [7.83, 5.786, 5.816], [5.238, 8.521, 10.479], [1.404, 4.589, 6.68], [0.885, 6.294, 13.451], [0.077, 7.317, 12.484], [8.938, 6.659, 6.671], [8.978, 0.225, 6.899], [1.988, 2.2, 11.325], [2.813, 1.052, 8.978], [0.054, 4.796, 10.442], [2.632, 2.452, 9.877], [1.12, 3.582, 13.496], [4.026, 4.831, 10.812], [6.728, 5.974, 13.505], [8.029, 9.513, 7.457], [9.256, 1.585, 18.595], [9.46, 1.515, 24.165], [4.213, 9.348, 23.064], [0.714, 7.909, 24.588], [5.961, 1.513, 24.165], [0.644, 1.315, 17.757], [9.46, 6.764, 24.164], [4.196, 9.639, 20.948], [2.462, 8.232, 22.772], [7.71, 9.351, 23.067], [2.462, 6.761, 24.161], [4.211, 4.547, 20.904], [0.708, 5.468, 24.53], [0.712, 4.098, 23.062], [9.549, 5.419, 20.326], [7.706, 5.471, 24.537], [2.402, 0.388, 20.496], [0.665, 9.625, 20.933], [7.712, 2.663, 24.591], [9.2, 9.25, 18.979], [5.962, 2.984, 22.776], [5.841, 9.658, 18.988], [7.713, 7.912, 24.592], [4.211, 7.909, 24.59], [7.71, 4.101, 23.065], [1.772, 4.971, 15.577], [7.408, 8.341, 19.483], [5.789, 0.478, 20.499], [7.975, 6.7, 20.435], [2.462, 2.981, 22.77], [4.209, 2.66, 24.59], [4.061, 8.381, 18.988], [7.707, 0.222, 24.54], [9.45, 0.262, 22.58], [7.489, 0.228, 16.606], [2.604, 7.557, 17.658], [0.714, 2.66, 24.589], [2.457, 0.257, 22.579], [2.335, 5.562, 20.425], [5.99, 4.021, 18.979], [2.859, 4.789, 18.664], [4.054, 3.205, 18.56], [4.175, 1.636, 20.084], [3.124, 7.311, 20.3], [8.812, 0.173, 13.381], [0.712, 9.348, 23.063], [9.46, 8.236, 22.776], [5.957, 0.26, 22.58], [0.708, 0.218, 24.532], [4.211, 4.098, 23.063], [2.458, 5.507, 22.578], [7.552, 1.544, 20.451], [6.378, 1.775, 17.798], [5.962, 6.761, 24.164], [5.956, 5.51, 22.578], [6.071, 5.386, 20.478], [2.597, 1.971, 17.789], [10.121, 7.421, 17.067], [4.212, 0.218, 24.535], [0.792, 1.428, 19.946], [5.962, 8.234, 22.776], [7.643, 9.613, 20.997], [9.449, 5.511, 22.579], [7.781, 2.936, 19.013], [9.474, 0.302, 20.348], [9.461, 2.985, 22.776], [2.462, 1.512, 24.163], [0.877, 8.277, 18.368], [4.211, 5.467, 24.534], [2.463, 9.751, 18.888], [7.795, 4.174, 20.862], [0.685, 4.37, 20.954], [4.362, 5.738, 14.698], [5.353, 0.665, 16.168], [8.865, 5.834, 16.492], [0.491, 2.347, 16.192], [4.844, 0.827, 14.068], [6.869, 8.448, 12.69], [6.607, 5.881, 16.637], [6.325, 7.034, 17.017], [8.958, 4.596, 18.511], [7.353, 7.803, 17.421], [4.185, 3.766, 16.687], [3.506, 5.849, 16.522], [0.372, 9.952, 17.093], [5.656, 7.106, 19.59], [0.514, 6.679, 19.688], [6.418, 0.867, 16.842], [2.435, 2.939, 15.764], [0.797, 0.887, 13.13], [8.962, 9.159, 16.349], [8.971, 3.604, 10.538], [5.135, 7.488, 17.09]]}, "structure_after_r2SCAN": {"cell_angstrom": [10.5, 10.5, 30.0], "elements": "Si O O O O O O Si O Si O O Si O Si Si O O O O O O O Si O Si Si Si O Si O O Si O Si O O O Si Si O O O O O O Si Si O O O O O O Si Si O O O O O Si Si O O O O Si O Si O Si O Hf Hf O Hf Hf Hf O O Hf Hf O O Hf Hf O Hf O O O O O O O Hf O Hf Hf O O O Hf O O O O O O Hf O O Hf O O O Hf O O O Hf O O O Hf O Hf O O O O O O O Hf Hf O Hf Hf O O O O O O Tm O Tm O O C O O O Tm O O O C Tm O Tm Tm O", "tags": "000101010101000101100110101010011100000101101001111000110010110010111110122221212221221211212122211112212211221111111222222112211121212112212111111111111111111111111", "positions_angstrom": [[4.192, 7.309, 6.53], [10.113, 2.678, 7.206], [5.676, 0.878, 5.408], [4.55, 4.635, 12.271], [7.445, 2.252, 6.914], [4.387, 7.218, 12.561], [2.158, 2.069, 6.685], [5.17, 8.553, 12.099], [2.629, 6.923, 6.303], [1.536, 2.135, 12.843], [1.363, 6.406, 8.631], [2.462, 5.427, 10.837], [7.486, 5.762, 8.865], [6.693, 7.176, 8.752], [5.198, 10.013, 6.227], [8.492, 0.22, 10.11], [8.448, 8.192, 6.664], [7.577, 5.073, 10.282], [8.8, 6.896, 12.427], [10.499, 6.681, 6.263], [5.989, 3.708, 5.541], [2.837, 1.964, 13.817], [0.546, 7.242, 10.97], [3.377, 1.341, 7.481], [0.041, 8.774, 13.011], [1.363, 6.176, 7.003], [10.077, 10.26, 12.602], [5.959, 2.256, 6.291], [6.477, 1.626, 13.504], [1.162, 3.162, 7.367], [6.44, 9.789, 7.249], [8.046, 7.541, 14.885], [1.073, 5.919, 10.164], [9.837, 10.439, 10.979], [8.837, 1.728, 7.511], [5.156, 6.067, 6.171], [8.263, 9.516, 9.067], [6.666, 4.734, 7.911], [5.213, 7.354, 9.368], [0.375, 4.857, 14.267], [4.788, 8.552, 5.624], [3.92, 3.322, 10.144], [4.832, 5.883, 9.934], [4.737, 2.256, 7.391], [7.331, 0.606, 11.155], [1.644, 3.34, 8.922], [6.424, 5.077, 6.317], [7.755, 1.291, 12.644], [8.717, 2.515, 12.286], [4.464, 9.854, 12.671], [9.375, 4.816, 14.792], [8.926, 6.031, 8.181], [8.643, 1.626, 9.119], [3.774, 10.405, 6.897], [4.866, 5.855, 13.31], [7.52, 7.198, 13.379], [4.245, 7.67, 8.128], [7.83, 5.786, 5.816], [5.188, 8.524, 10.468], [1.404, 4.589, 6.68], [0.657, 6.188, 13.384], [-0.118, 7.252, 12.436], [8.938, 6.659, 6.671], [8.978, 0.225, 6.899], [1.837, 2.161, 11.267], [2.813, 1.052, 8.978], [0.01, 4.763, 10.41], [2.594, 2.432, 9.874], [0.842, 3.477, 13.453], [3.954, 4.838, 10.784], [6.5, 5.938, 13.5], [8.029, 9.513, 7.457], [8.792, 1.448, 18.558], [8.97, 1.358, 24.082], [3.722, 9.191, 22.981], [0.224, 7.752, 24.506], [5.471, 1.356, 24.083], [0.179, 1.193, 17.697], [8.97, 6.607, 24.081], [3.728, 9.478, 20.87], [1.972, 8.075, 22.689], [7.22, 9.194, 22.984], [1.972, 6.604, 24.078], [3.739, 4.38, 20.844], [0.218, 5.312, 24.448], [0.221, 3.941, 22.98], [9.085, 5.27, 20.234], [7.216, 5.314, 24.454], [1.944, 0.243, 20.416], [0.181, 9.467, 20.85], [7.222, 2.506, 24.508], [8.723, 9.111, 18.898], [5.472, 2.827, 22.693], [5.378, 9.493, 18.915], [7.222, 7.755, 24.509], [3.72, 7.752, 24.507], [7.22, 3.944, 22.982], [1.409, 4.842, 15.54], [6.946, 8.185, 19.397], [5.326, 0.317, 20.416], [7.504, 6.54, 20.345], [1.971, 2.824, 22.687], [3.719, 2.503, 24.507], [3.601, 8.214, 18.931], [7.216, 0.065, 24.457], [8.959, 0.105, 22.497], [7.046, 0.123, 16.582], [2.166, 7.381, 17.61], [0.224, 2.503, 24.506], [1.967, 0.1, 22.496], [1.875, 5.385, 20.335], [5.527, 3.885, 18.908], [2.452, 4.621, 18.58], [3.627, 3.021, 18.464], [3.706, 1.471, 20.014], [2.665, 7.132, 20.242], [8.68, 0.104, 13.375], [0.222, 9.191, 22.98], [8.97, 8.079, 22.693], [5.466, 0.104, 22.497], [0.218, 0.062, 24.45], [3.721, 3.942, 22.98], [1.968, 5.35, 22.495], [7.076, 1.399, 20.4], [5.89, 1.61, 17.812], [5.471, 6.604, 24.082], [5.465, 5.353, 22.495], [5.595, 5.234, 20.398], [2.135, 1.816, 17.732], [9.683, 7.287, 17.044], [3.722, 0.061, 24.452], [0.329, 1.274, 19.892], [5.472, 8.077, 22.693], [7.154, 9.45, 20.916], [8.959, 5.354, 22.496], [7.316, 2.794, 18.969], [9.0, 0.148, 20.268], [8.971, 2.828, 22.693], [1.971, 1.355, 24.08], [0.448, 8.12, 18.33], [3.721, 5.31, 24.451], [2.009, 9.583, 18.832], [7.322, 4.018, 20.786], [0.206, 4.207, 20.869], [4.064, 5.71, 14.652], [4.918, 0.561, 16.119], [8.453, 5.719, 16.363], [0.014, 2.225, 16.142], [4.671, 0.87, 13.977], [6.693, 8.432, 12.706], [6.168, 5.768, 16.571], [5.892, 6.93, 16.937], [8.499, 4.449, 18.431], [6.921, 7.694, 17.326], [3.775, 3.579, 16.596], [3.155, 5.693, 16.469], [-0.044, 9.823, 17.053], [5.194, 6.939, 19.496], [0.062, 6.517, 19.631], [5.967, 0.735, 16.821], [1.994, 2.769, 15.695], [0.69, 0.796, 13.113], [8.558, 9.061, 16.327], [8.909, 3.572, 10.547], [4.707, 7.397, 17.003]]}, "notes_on_the_results": {"known_limit": "Where our DFT code holds a lanthanide's 4f shell in the core, it uses pslibrary's PAW files with an added f projector. That projector was set by agreement with VASP, so a repeat in VASP isn't wholly independent. "}, "run_times": ["melt and quench of 2 cells with the learned potential PET-MAD, 64 runs (165 atoms): 2,733 to 6,020 s each on 4 vCPUs (AMD EPYC).", "r²SCAN relaxation in our DFT code, 126 runs (165 atoms): 150 to 1,183 s each on 16 vCPUs (AMD EPYC, Intel Xeon).", "HSE06 single point in our DFT code, 4 runs (165 atoms): 540 to 1,807 s each on 16 vCPUs (AMD EPYC, Intel Xeon)."]}